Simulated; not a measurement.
{"formula": "MgHfPt4Si2", "space_group": "Amm2", "property": "electric field gradients and quadrupole couplings", "method": {"name": "r²SCAN", "program": "dft", "known_error": "These runs use's own PAW data, which differ from the ground state's."}, "notes": ["The gradients are for atoms at rest. Vzz is the tensor's principal value of largest size. A coupling is the size of eQVzz/h, for the isotope's tabulated quadrupole moment Q (Stone, IAEA, INDC(NDS)-0833, 2021). A site's number counts its element's sites in the structure's order.", "Spin–orbit coupling is left out, which can move the gradients at and beside Hf and Pt. In our tests it moved some heavy elements' by next to nothing, and Bi's in Bi₂Se₃ by over half."], "caution": "Some of these results are doubtful; see the notes after them.", "values": {"sites": {"Mg": {"Vzz_1e21_V_per_m2": 0.78, "asymmetry": 0.25, "isotope": "25Mg", "quadrupole_coupling_size_MHz": 3.73, "highest_NQR_line_MHz": 1.11}, "Hf": {"Vzz_1e21_V_per_m2": 9.82, "asymmetry": 0.58, "isotope": "177Hf", "quadrupole_coupling_size_MHz": 800, "highest_NQR_line_MHz": 166}, "Pt1": {"Vzz_1e21_V_per_m2": -19.5, "asymmetry": 0.67, "Vzz_axis": "at 54° to its shortest bond (to Si)"}, "Pt2": {"Vzz_1e21_V_per_m2": 15.5, "asymmetry": 0.25, "Vzz_axis": "along b"}, "Si1": {"Vzz_1e21_V_per_m2": -2.93, "asymmetry": 0.46}, "Si2": {"Vzz_1e21_V_per_m2": 1.42, "asymmetry": 0.7}}}, "structure": {"cell": {"a": 6.956, "b": 3.646, "c": 9.935}, "sites": [["Mg", "2a", 0, 0, 0], ["Hf", "2b", 0.5, 0, 0.0872], ["Pt", "4c", 0.2055, 0, 0.6769], ["Pt", "4c", 0.2969, 0, 0.4011], ["Si", "2a", 0, 0, 0.2749], ["Si", "2b", 0.5, 0, 0.8075]], "relaxed_in": "r²SCAN", "starting_structure": "a calculated one from the Open Quantum Materials Database"}, "ground_state": {"method": "r²SCAN", "program": "dft", "energy_above_hull_meV_per_atom": 28, "magnetic_order": "none"}, "notes_on_the_results": {"notes": ["By Löwdin's projections in the DFT code, Pt1's d orbitals hold 9.03 electrons, and dxy + dx²−y² − (dxz + dyz)/2 − dz² is +0.10, with z along the axis of Vzz; Pt2's d orbitals hold 9.01 electrons, and dxy + dx²−y² − (dxz + dyz)/2 − dz² is −0.04, with z along the axis of Vzz. These counts move charge from anions to cations, so they compare only between sites with like neighbours, and to about 0.03 electron. A positive imbalance makes Vzz more positive, but uneven p orbitals, which aren't counted, often outweigh it.", "The gradient at Pt1 and Pt2 is what is left of large parts that cancel.", "At Mg, Hf, Si1 and Si2, a coarser mesh of k-points may change the gradient by up to a quarter, or by 0.04 × 10²¹ V/m² where it is small.", "We haven't compared a gradient at Pt1 and Pt2 with measurement, so the known error doesn't cover it."]}, "run_times": {"this_property": ["r²SCAN single point with electric field gradients (8 atoms, 3,240 k-points): 3.7 min on 4 vCPUs (Intel Xeon).", "r²SCAN single point with electric field gradients on a coarser k-mesh as a check (8 atoms, 1,470 k-points): 63 s on 4 vCPUs (Intel Xeon).", "r²SCAN single point (8 atoms, 750 k-points): 57 s on 4 vCPUs (AMD EPYC).", "Together these used 23 vCPU-minutes."]}}